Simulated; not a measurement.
{"formula": "La2CuZn3Ge4", "space_group": "P-4m2", "property": "plasma frequency and Fermi velocity", "method": {"name": "r²SCAN", "program": "The DFT code and BoltzTraP2 26.3.1", "known_error": "In our tests on 28 metals, its plasma frequencies missed the measured ones by 13% in the median and were mostly too high, most of all in the magnets Fe and FeSn, at 1.7 and 2.6 times the measured."}, "notes": ["BoltzTraP2 interpolated the bands from 276 irreducible k-points. The sums over the Fermi surface are at 300 K, without spin–orbit coupling. The plasma frequency is Drude's, unscreened. All electrons are taken to have one mean free path λ, which isn't calculated. Correlations that make electrons heavier are left out."], "structure": {"cell": {"a": 4.368, "c": 10.142}, "sites": [["La", "2g", 0, 0.5, 0.246], ["Cu", "1a", 0, 0, 0], ["Zn", "1b", 0.5, 0.5, 0], ["Zn", "2g", 0, 0.5, 0.63], ["Ge", "1c", 0.5, 0.5, 0.5], ["Ge", "1d", 0, 0, 0.5], ["Ge", "2g", 0, 0.5, 0.8703]], "relaxed_in": "r²SCAN", "starting_structure": "a calculated one from the Alexandria database"}, "values": {"plasma_frequency_eV": 4.77, "rms_fermi_velocity_1e5_m_per_s": 8.94, "resistivity_times_mean_free_path_1e-16_ohm_m2": 22.5, "lowest_plasma_frequency_eV": 1.67, "highest_plasma_frequency_eV": 5.72, "resistivity_times_mean_free_path_along_best_axis_1e-16_ohm_m2": 16.1, "resistivity_times_mean_free_path_along_worst_axis_1e-16_ohm_m2": 106}, "ground_state": {"method": "r²SCAN", "program": "dft", "energy_above_hull_meV_per_atom": 22, "magnetic_order": "none"}, "notes_on_the_results": {"notes": ["The plasma frequency is 5.72 eV in the ab plane and 1.67 along c, with a root mean square of 4.77. On their own k-mesh, these sums have 0.21 states per eV and atom at the Fermi level.", "The resistivity times λ is 16.1 × 10⁻¹⁶ Ω m² in the ab plane and 106 along c, with a harmonic mean of 22.5."]}, "run_times": {"this_property": ["r²SCAN single point with band energies (10 atoms, 256 k-points, bands at 50 k-points): 21 s on 4 vCPUs (AMD EPYC).", "r²SCAN single point with band energies, 4 runs (10 atoms, 256 k-points): from 15 s (bands at 126 k-points) to 29 s (bands at 320 k-points) on 16 vCPUs (AMD EPYC), summing to 83 s.", "BoltzTraP2, band interpolation and Boltzmann transport, 3 runs (10 atoms, 5 bands): from 6 s (126 irreducible k-points) to 7 s (50 irreducible k-points) on 4 vCPUs (AMD EPYC), summing to 19 s.", "Together these used 25 vCPU-minutes."]}}